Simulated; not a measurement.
{"formula": "CaGe(BO3)2", "space_group": "R-3", "property": "relaxed structure and formation energy", "method": {"name": "r²SCAN", "program": "dft", "known_error": "On oxides and halides in our tests, it missed measured formation enthalpies by 0.07 eV per atom and volumes by 1% on average. Its competing phases and elements may have used one too. Put on one zero, their energies agreed within 0.13 meV per atom in nine of ten, but about one magnetic run in fifty ended in another state."}, "notes": ["A learned potential took the relaxation's first steps, and DFT finished it. No distortion of lower symmetry was looked for, except any that an order of spins or orbitals brings, so the crystal may be unstable against one.", "The hull is built from a list of measured and predicted phases of these elements, in the same method. Most of those were relaxed by a learned potential and then loosely by DFT, which in a few left the potential's cell as it was.", "Our list of phases has no other structure of this formula, so none was compared.", "The gap in r²SCAN is typically 20 to 30% too narrow, by our tests."], "values": {"formation_energy_eV_per_atom": -2.6, "energy_above_hull_meV_per_atom": 6, "cohesive_energy_eV_per_atom": 6.14, "band_gap_eV": 5.5, "gap_is_direct": false, "least_direct_gap_eV": 5.74, "density_g_per_cm3": 3.82, "volume_Å3_per_atom": 10.0, "magnetic_order": "none", "dimensions_of_bonding": 3, "is_polar": false, "nearest_neighbours_Å": {"B–O": 1.38, "Ge–O": 1.89, "Ca–O": 2.37}, "neighbours": {"Ca": "6 O at 2.37 Å [CaO₆ octahedron, angles 84 to 96°]", "Ge": "6 O at 1.89 Å [GeO₆ octahedron]", "B": "3 O at 1.38 Å", "O": "1 B at 1.38 Å, 1 Ge at 1.89 Å (B–O–Ge 125°) and 1 Ca at 2.37 Å"}, "shortest_distances_of_other_pairs_Å": {"Ca–Ge": 3.77}, "lowest_mixture_of_other_formulas": [{"formula": "Ca2B6O11", "space_group": "P2_1/c", "share_of_atoms": 0.554, "formation_energy_eV_per_atom": -2.857, "structure_is_from": "the Materials Project"}, {"formula": "Ca10Ge16B6O51", "space_group": "Pba2", "share_of_atoms": 0.346, "formation_energy_eV_per_atom": -2.43, "structure_is_from": "the Materials Project"}, {"formula": "GeO2", "space_group": "P4_2/mnm", "share_of_atoms": 0.1, "formation_energy_eV_per_atom": -1.818, "structure_is_from": "the Materials Project"}], "energy_above_that_mixture_meV_per_atom": 6}, "structure": {"cell": {"a": 4.708, "c": 15.637}, "sites": [["Ca", "3a", 0, 0, 0], ["Ge", "3b", 0, 0, 0.5], ["B", "6c", 0, 0, 0.2335], ["O", "18f", 0.0207, 0.4013, 0.9042]], "relaxed_in": "r²SCAN", "before_relaxation": {"source": "a calculated one, made by putting other elements into a structure from the Materials Project or the Crystallography Open Database and relaxing it with the learned potential PET-OMat", "space_group": "R-3", "cell": {"a": 4.763, "c": 15.811}, "sites": [["Ca", "3a", 0, 0, 0], ["Ge", "3b", 0, 0, 0.5], ["B", "6c", 0, 0, 0.2334], ["O", "18f", 0.022, 0.4023, 0.9046]]}}, "notes_on_the_results": {"notes": ["Through its 6 O, Ca shares corners with 6 Ge and 6 B. Through its 6 O, Ge shares corners with 6 Ca and 6 B. Through its 3 O, B shares corners with 3 Ca and 3 Ge.", "The formation energy is relative to fcc Ca, diamond Ge, α-rhombohedral B and O₂ molecules.", "No moments survive from a start with parallel spins.", "The band gap is indirect, from the zone-boundary point k = (0.5, 0, 0.5) to the zone-boundary point k = (0, 0, 1.5). The least direct gap lies at Γ. Here k is in the reciprocal axes of the conventional cell."]}, "run_times": {"relaxation_and_ground_state": ["The learned potential PET-MAD, first guess at the structure, which DFT may not use (10 atoms): 10 s on 4 vCPUs (AMD EPYC).", "r²SCAN single point, 2 runs (10 atoms): 7 s (100 k-points, spin-polarised) and 9 s (432 k-points) on 4 vCPUs (Intel Xeon).", "r²SCAN relaxation (10 atoms, 100 k-points, 4 steps): 6 s on 4 vCPUs (Intel Xeon 6975P-C).", "r²SCAN single point with band energies, 2 runs (10 atoms, 100 k-points): 5 s (bands at 61 k-points) and 8 s (bands at 140 k-points) on 4 vCPUs (AMD EPYC).", "Together these used 3.0 vCPU-minutes."]}}